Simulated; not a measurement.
{"formula": "RuTe8Cl2", "space_group": "C2/c", "property": "Mössbauer parameters", "of": {"nucleus": "99Ru"}, "method": {"name": "r²SCAN+rVV10", "program": "dft", "known_error": "In our tests its isomer shifts missed 11 measured ones by 0.06 mm/s on average, of a range of 1.9."}, "notes": ["The parameters are for atoms at rest. Velocities are for the γ ray of 89.4 keV. The coupling is eQVzz, for the excited level's tabulated quadrupole moment Q of +231 mb (Stone, IAEA, INDC(NDS)-0833, 2021).", "The isomer shift is against Ru metal, from the density at the nucleus by a straight line that is fitted to the measured shifts of 11 sites. Four of those are complex ions, which we calculated in salts of our own choice. We haven't compared this nucleus's calculated couplings with measured ones.", "Spin–orbit coupling is left out, which can move the gradients at and beside Te. In our tests it moved some heavy elements' by next to nothing, and Bi's in Bi₂Se₃ by over half."], "caution": "The crystal's structure or ground state is in some doubt; see the notes after the results.", "structure": {"cell": {"a": 9.225, "b": 14.506, "c": 10.558, "beta": 113.27}, "sites": [["Ru", "4a", 0, 0, 0], ["Te", "8f", 0.0616, 0.1539, 0.1469], ["Te", "8f", 0.1323, 0.1125, 0.7116], ["Te", "8f", 0.1499, 0.3583, 0.6331], ["Te", "8f", 0.228, 0.4812, 0.0292], ["Cl", "4c", 0.25, 0.25, 0], ["Cl", "4e", 0, 0.4087, 0.25]], "relaxed_in": "r²SCAN+rVV10", "starting_structure": "a calculated one from the Materials Project"}, "values": {"sites": {"Ru": {"isomer_shift_mm_per_s": -0.53, "quadrupole_coupling_mm_per_s": -0.27, "Vzz_1e21_V_per_m2": -3.52, "asymmetry": 0.31, "Vzz_axis": "at 38° to its shortest bond (to Te)"}}}, "ground_state": {"method": "r²SCAN+rVV10", "program": "dft", "energy_above_hull_meV_per_atom": 14, "magnetic_order": "none"}, "notes_on_the_results": {"notes": ["By Löwdin's projections, Ru's d orbitals hold 7.55 electrons, and dxy + dx²−y² − (dxz + dyz)/2 − dz² is −0.07, with z along the axis of Vzz. These counts move charge from anions to cations, so they compare only between sites with like neighbours, and to about 0.03 electron. A positive imbalance makes Vzz more positive, but uneven p orbitals, which aren't counted, often outweigh it.", "The remaining notes are on the crystal's structure and ground state.", "The ground state's band edges weren't searched for again with spin–orbit coupling, so its gap with that may be too wide.", "In r²SCAN+rVV10, a gap as narrow as this crystal's is often half the real one, or less."]}, "run_times": {"this_property": ["r²SCAN+rVV10 single point with electric field gradients (22 atoms, 63 k-points): 24 s on 16 vCPUs (AMD EPYC).", "r²SCAN+rVV10 single point (22 atoms, 63 k-points): 34 s on 16 vCPUs (AMD EPYC).", "Together these used 15 vCPU-minutes."]}}